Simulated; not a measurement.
{"formula": "LiAc6Si2S14", "space_group": "P3", "property": "relaxed structure and formation energy", "method": {"name": "r²SCAN+rVV10", "program": "dft", "known_error": "On compounds with a large volume per atom in our tests, it missed measured formation enthalpies by 0.06 eV per atom and volumes by 1.7% on average."}, "notes": ["A learned potential took the relaxation's first steps, and DFT finished it. No distortion of lower symmetry was looked for, except any that an order of spins or orbitals brings, so the crystal may be unstable against one.", "The values with spin–orbit coupling rest on a further run, with no atom moved and the spins started along c. All the others leave it out.", "The hull is built from a list of measured and predicted phases of these elements, in the same method. Most of those were relaxed by a learned potential and then loosely by DFT, which in a few left the potential's cell as it was.", "The states at the Fermi level are averaged over about 0.1 eV.", "A label such as Ac1 counts that element's sites, in the structure's order.", "The formation energy is relative to bcc Li, fcc Ac, diamond Si and orthorhombic S₈.", "Our list of phases has no other structure of this formula, so none was compared.", "Actinium has no stable isotope, so this crystal is radioactive."], "caution": "Some of these results are doubtful; see the notes after them.", "values": {"formation_energy_eV_per_atom": -2.011, "energy_above_hull_meV_per_atom": 50, "cohesive_energy_eV_per_atom": 5.37, "band_gap_eV": 0.0, "states_at_fermi_level_per_eV_per_atom": 0.47, "unenhanced_sommerfeld_coefficient_mJ_per_K2_per_mol_of_atoms": 1.12, "density_g_per_cm3": 5.41, "volume_Å3_per_atom": 25.01, "magnetic_order": "ferromagnetic", "kind_of_order_is_decided_in_this_method": false, "net_moment_μB_per_formula_unit": 0.77, "formation_energy_with_spin_orbit_eV_per_atom": -2.008, "band_gap_with_spin_orbit_eV": 0.0, "dimensions_of_bonding": 3, "is_polar": true, "nearest_neighbours_Å": {"Si–S": 2.1, "Li–S": 2.68, "Ac–S": 2.95}, "neighbours": {"Li": "6 S (3 at 2.68 and 3 at 2.76 Å) [LiS₆ octahedron, angles 85 to 97°]", "Ac1 and Ac2": "8 S at 2.95 to 3.21 Å", "Si1 and Si2": "4 S at 2.10 to 2.14 Å [SiS₄ tetrahedron]", "S1, S2, S4 and S6": "1 Si at 2.10 to 2.14 Å and 3 Ac at 3.02 to 3.21 Å", "S3 and S5": "1 Li at 2.68 to 2.76 Å and 4 Ac at 2.95 to 3.16 Å"}, "shortest_distances_of_other_pairs_Å": {"Li–Ac": 3.65, "Ac–Si": 3.82}, "lowest_mixture_of_other_formulas": [{"formula": "LiAc3SiS7", "space_group": "P6_3", "share_of_atoms": 0.522, "formation_energy_eV_per_atom": -2.08, "structure_is_by_analogy": true}, {"formula": "Ac2SiS5", "space_group": "P2_1/c", "share_of_atoms": 0.348, "formation_energy_eV_per_atom": -1.977, "structure_is_by_analogy": true}, {"formula": "AcS2", "space_group": "Pnma", "share_of_atoms": 0.13, "formation_energy_eV_per_atom": -2.207, "structure_is_by_analogy": true}], "energy_above_that_mixture_meV_per_atom": 50}, "structure": {"cell": {"a": 10.659, "c": 5.846}, "sites": [["Li", "1a", 0, 0, -0.0059], ["Ac", "3d", 0.12, 0.3563, 0.2533], ["Ac", "3d", 0.3562, 0.2359, 0.7462], ["Si", "1b", "1/3", "2/3", 0.6724], ["Si", "1c", "2/3", "1/3", 0.1666], ["S", "1b", "1/3", "2/3", 0.0315], ["S", "1c", "2/3", "1/3", 0.5263], ["S", "3d", 0.082, 0.2462, 0.7641], ["S", "3d", 0.1215, 0.5939, 0.5367], ["S", "3d", 0.2473, 0.166, 0.2494], ["S", "3d", 0.5276, 0.1213, 0.0326]], "relaxed_in": "r²SCAN+rVV10", "before_relaxation": {"source": "a guess, made by putting other elements into another crystal's structure, and relaxing or resizing it with learned potentials", "space_group": "P3", "cell": {"a": 10.769, "c": 5.784}, "sites": [["Li", "1a", 0, 0, 0], ["Ac", "3d", 0.1169, 0.3519, 0.25], ["Ac", "3d", 0.3521, 0.234, 0.7418], ["Si", "1b", "1/3", "2/3", 0.6738], ["Si", "1c", "2/3", "1/3", 0.1663], ["S", "1b", "1/3", "2/3", 0.0358], ["S", "1c", "2/3", "1/3", 0.5288], ["S", "3d", 0.0803, 0.2447, 0.7589], ["S", "3d", 0.1234, 0.5946, 0.5389], ["S", "3d", 0.2444, 0.1658, 0.2435], ["S", "3d", 0.5293, 0.1227, 0.0329]]}}, "notes_on_the_results": {"notes": ["Through its 6 S, Li shares faces with 6 Ac, and corners with 6 Ac. Through its 8 S, each Ac shares faces with 1 Li and 2 Ac, edges with 4 Ac and 1 Si, and corners with 1 Li, 6 Ac and 2 Si. Through its 4 S, each Si shares edges with 3 Ac, and corners with 6 Ac.", "The relaxed crystal is itself among the listed phases, one built by analogy with a form of Nd₆MnSi₂S₁₄.", "The magnetic order is undecided, since no order with opposed spins was tried. DFT often gives a metal weak moments that the real one lacks, so this one's may not be real.", "Its Fermi level lies about 0.2 eV below a gap of about 2.5 eV, with 1 hole between them for every 23 atoms. A functional without exact exchange, or a high symmetry, can spread out a carrier that the real crystal traps.", "Its states at the Fermi level have no value with spin–orbit coupling, since the ground state and the further runs with it and without it don't all have the same net moment, which may or may not be the coupling's doing.", "The moments vanish in a run with spin–orbit coupling, so the magnetic order that is given may exist only without it."]}, "run_times": {"relaxation_and_ground_state": ["The learned potential PET-MAD, first guess at the structure, which DFT may not use (23 atoms): 16 s on 4 vCPUs (AMD EPYC).", "r²SCAN+rVV10 single point, 6 runs (23 atoms): from 12 s (72 k-points, light settings) to 4.4 min (192 k-points, spin-polarised) on 16 vCPUs, summing to 9.8 min.", "r²SCAN+rVV10 relaxation (23 atoms, 60 k-points, spin-polarised, 8 steps): 14 min on 16 vCPUs (Intel Xeon).", "r²SCAN+rVV10 single point with band energies, 2 runs (23 atoms, 192 k-points, spin-polarised): 3.4 min (bands at 108 k-points) and 4.0 min (bands at 38 k-points) on 16 vCPUs.", "r²SCAN+rVV10 single point with density of states (23 atoms, 36 k-points, 288-point k-mesh for the density of states, spin-polarised): 2.7 min on 16 vCPUs (Intel Xeon).", "r²SCAN+rVV10+SOC single point with density of states (23 atoms, 36 k-points, 288-point k-mesh for the density of states): 34 min on 16 vCPUs (Intel Xeon).", "Together these used 18 vCPU-hours."]}}